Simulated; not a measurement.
{"formula": "BaAs2O6", "space_group": "C2/c", "property": "point defect", "of": {"defect": "Ce on Ba's site"}, "method": {"name": "r²SCAN supercell at one k-point, searched from several starting structures in PBEsol, corrected for its size, and set against HSE06's band edges", "program": "VASP 6.6.1, with our DFT code for the band edges and the permittivity, and pydefect 0.10.1 for the correction", "known_error": "Levels of a 4f shell weren't checked against measurement, but in r²SCAN Eu's lay 1.1 and 2.9 eV nearer the valence band, in two crystals, than an empirical model of spectra puts them; formation energies were 0.5 eV off for Schottky and Frenkel pairs, nearly all in halides, and a like calculation of neutral oxygen vacancies was 0.8 eV off."}, "notes": ["Charges from +2 to −2 were calculated, in a supercell of 72 atoms whose images lie 9.8 Å apart. There, at one mean-value k-point, away from Γ, VASP relaxed 19 defect structures with PBEsol, and then, with r²SCAN, the best at each charge that the defect held. A relaxation stops, often at its first step in the second functional, once it is predicted to gain under 4 meV more in the first or 8 meV in the second, and that gain is counted. One that runs out of steps may have up to 50 meV left. The size correction (after Kumagai and Oba) uses a static permittivity of 9.1 to 10.0 by axis.", "Only the nearest neighbours are listed, so longer bonds may be left out.", "The remaining notes are on the crystal's structure and ground state.", "A real form can lie above another if it is made at high pressure or temperature. DFT can also misrank two forms, as r²SCAN puts rutile above anatase, and hcp Co above bcc.", "The gap in r²SCAN is typically 20 to 30% too narrow, by our tests."], "caution": "Some of these results are doubtful; see the notes after them.", "structure": {"cell": {"a": 7.358, "b": 17.848, "c": 4.991, "beta": 128.47}, "sites": [["Ba", "4e", 0, 0.1442, 0.25], ["As", "4e", 0, 0.5344, 0.25], ["As", "4e", 0, 0.6878, 0.25], ["O", "8f", 0.1443, 0.2678, 0.6459], ["O", "8f", 0.1776, 0.4695, 0.6059], ["O", "8f", 0.1834, 0.3844, 0.0374]], "relaxed_in": "r²SCAN", "starting_structure": "a calculated one from the Materials Project"}, "values": {"stable_charges": null, "transition_levels": null, "formation_energy_with_fermi_level_at_valence_band_top_eV": null, "formation_energy_with_fermi_level_in_mid_gap_eV": null}, "ground_state": {"method": "r²SCAN", "program": "our DFT code", "energy_above_hull_meV_per_atom": 10, "magnetic_order": "none"}, "notes_on_the_results": {"notes": ["The band edges are HSE06's, by our DFT code, 5.0 eV apart. Aligned by the mean electrostatic potential, HSE06's valence-band top lies 0.79 eV below r²SCAN's, and its conduction-band bottom 0.42 eV above r²SCAN's, whose gap is 3.80 eV with the supercell's settings. Unless it is said below, a deep level stays put while those edges move, so its depth changes by that edge's shift.", "The defect's levels aren't settled, since at a charge of +2, 0 and −1 a run didn't finish or didn't settle.", "The study goes on without counting those runs of the defect, so none of the numbers below is settled. That leaves no calculated state at a charge of 0 and −1, though one there may be stable. It may lie far lower, so any formation energy below may be far too high, and any charge beyond those that were calculated is a guess. As the Fermi level rises through the gap, the defect's charge goes from +2 to +1, then 0. (+2/+1) lies 1.16 eV above the valence-band top and 3.84 eV below the conduction-band bottom. (+1/0) isn't settled: at a charge of 0, a state that holds its electron may be missing. It isn't known whether the defect can turn negative.", "At a charge of +2, it has 7 O at 2.25 to 2.97 Å, where Ba had 8 O at 2.70 to 2.85 Å (of which 1 O is now 3.15 Å away), and lies 0.4 Å off the site. At a charge of +1, with one unpaired electron and 98% of the atoms' spin on one Ce, it has 8 O at 2.42 to 2.95 Å, where Ba had 8 O at 2.70 to 2.85 Å.", "Formation energy, not settled: 0.60 eV with the Fermi level in mid-gap (−3.05 eV at the valence-band top and 3.03 eV or less at the conduction-band bottom), under the conditions of growth that favour the defect most, with chemical potentials, counted from the elements at 0 K, of −9.34 eV for Ce and −7.35 eV for Ba, in equilibrium with solid CeAs₈O₁₈ (structure by analogy) and solid CeAsO₄ from the Materials Project. Where the energy is below zero, the defect would form until it had moved the Fermi level.", "At a charge of +2 the defect can capture an electron from the conduction-band bottom, which frees 3.84 eV. Its luminescence isn't settled, since its levels aren't, so these numbers are only for information. The atoms then move, by 4.5 amu^½ Å in mass-weighted distance, and give 1.15 eV to phonons, so the emission peaks at 2.70 eV. Of that relaxation, 0.35 eV is the correction for the cell's size, mostly for the ions' polarisation beyond it. The motion and its forces are only those within the cell. By the forces that set off that motion, the phonons' mean energy is 60 meV, and so the Huang–Rhys factor is 19. That makes the band 0.62 eV wide at half its height in the cold, and 0.68 eV at 300 K. The two states' parabolas cross 1.6 eV up, which is the classical barrier to capture without light. Any error in HSE06's gap passes into these energies.", "At a charge of +2, 0, −1 and −2 at least one starting structure didn't settle, or rearranged the whole cell, and is left out. Where Ce has a partly filled d or f shell, its levels are less sure, since r²SCAN misplaces such a shell. Spin–orbit coupling is left out, though it is strong in the f shell of Ce.", "The remaining notes are on the crystal's structure and ground state.", "The crystal lies 10 meV per atom above another structure of this formula, one built by analogy with a form of SrAs₂O₆, in space group P6_3/mcm."]}, "run_times": {"this_property": ["Our DFT code, r²SCAN single point (18 atoms, 36 k-points): 9 s on 4 vCPUs (AMD EPYC).", "Our DFT code, HSE06 single point (18 atoms, 24 k-points): 38 s on 16 vCPUs (AMD EPYC).", "Our DFT code, r²SCAN single point with band energies (18 atoms, 72 k-points, bands at 4 k-points): 16 s on 4 vCPUs (AMD EPYC).", "Our DFT code, r²SCAN DFPT Γ-point phonons, permittivity and Born charges with their ground state (18 atoms, 36 k-points, further k-points of its own for the field's response): 40 s on 16 vCPUs (AMD EPYC).", "pydefect, finite-size charge corrections, 9 runs: 2 to 3 s each on 4 vCPUs, summing to 19 s.", "Its runs, timed or not, include those on the perfect crystal, and any on an element, but not those behind its hull of competing phases."]}}